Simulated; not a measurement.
{"formula": "RbAgTe", "space_group": "Pmma", "property": "effective masses", "method": {"name": "r²SCAN+rVV10 without spin–orbit coupling or phonons, as the bare bands' conductivity masses, averaged over each edge's carriers at 300 K", "program": "The DFT code and BoltzTraP2 26.3.1", "known_error": "In our tests against HSE06 with spin–orbit coupling, r²SCAN's mean masses were 8% off for the electrons of 12 semiconductors and 13% off for the holes of nine, which were mostly too light."}, "notes": ["A carrier's mass is the harmonic mean over directions.", "The distance to the next band is the least at one k-point, among the states within 0.1 eV of the edge.", "Spin–orbit coupling on its heavy atoms can change the masses markedly.", "The remaining notes are on the crystal's structure and ground state.", "r²SCAN+rVV10 puts Cu's and Ag's filled d levels too high, so such a compound's gap is typically 0.6 to 1.1 eV too narrow, and can close."], "caution": "The crystal's structure or ground state is in some doubt; see the notes after the results.", "values": {"electron_mass_mₑ": 0.43, "electron_masses_by_direction_mₑ": {"along a": 0.21, "along b": 0.91, "along c": 1.0}, "electron_density_of_states_mass_mₑ": 0.68, "effective_density_of_conduction_states_at_300_K_per_cm3": 1.4e+19, "conduction_bottom_at": "Γ", "distance_to_the_next_conduction_band_eV": 0.41, "hole_mass_mₑ": 0.77, "hole_masses_by_direction_mₑ": {"along b": 0.45, "along c": 1.2, "along a": 1.2}, "hole_density_of_states_mass_mₑ": 0.82, "effective_density_of_valence_states_at_300_K_per_cm3": 1.9e+19, "valence_top_at": "Γ", "distance_to_the_next_valence_band_eV": 0.45}, "structure": {"cell": {"a": 5.733, "b": 4.947, "c": 7.642}, "sites": [["Rb", "2e", 0.25, 0, 0.3156], ["Ag", "2b", 0, 0.5, 0], ["Te", "2f", 0.25, 0.5, 0.708]], "relaxed_in": "r²SCAN+rVV10", "starting_structure": "a calculated one, made by putting other elements into a structure from the Materials Project or the Crystallography Open Database and relaxing it with the learned potential PET-OMat"}, "ground_state": {"method": "r²SCAN+rVV10", "program": "dft", "energy_above_hull_meV_per_atom": 66, "magnetic_order": "none"}, "notes_on_the_results": {"notes": ["The remaining notes are on the crystal's structure and ground state.", "The crystal lies 66 meV per atom above another structure of this formula, one from OQMD in space group P6_3/mmc."]}, "run_times": {"this_property": ["r²SCAN+rVV10 single point with band energies, 2 runs (6 atoms, 54 k-points): 11 s (bands at 54 k-points) and 11 s (bands at 1 k-point) on 4 vCPUs (Intel Xeon).", "r²SCAN+rVV10 single point with band energies, 5 runs (6 atoms, 54 k-points): from 5 s (bands at 166 k-points) to 12 s (bands at 320 k-points) on 16 vCPUs (Intel Xeon), summing to 44 s.", "BoltzTraP2, band interpolation and Boltzmann transport (6 atoms, 4 bands, 665 irreducible k-points): 21 s on 4 vCPUs (AMD EPYC).", "Together these used 15 vCPU-minutes."]}}